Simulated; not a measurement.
{"title": "an adsorbed TiF₂ taking F from the terrace, and leaving as TiF₃, on Ti(0001) with 9 F on the cell's terrace", "sort": "a metal adatom's uptake of a ligand, and its desorption", "process": "chemical etching, by neutral molecules or atoms in a vacuum, with no ions, light or solvent", "equation": "*TiF₂ + *F → TiF₃(g)", "notation": "A star marks an atom or group that is bound to the metal, and (g) one molecule in the gas. The adatom is written with every ligand that touches it, whether or not that also touches the terrace.", "surface": "Ti(0001), with one Ti adatom as *TiF₂, and 9 further F on the terrace in each cell (7.6 per nm²). A learned potential relaxed 240 arrangements, and DFT 3 of the lowest that have just those ligands on the adatom, a further F near it and a whole terrace. The lowest that kept those ligands and the terrace in DFT is used, and another form may be lower.", "series": [{"series": "A metal's adatom takes a ligand from the terrace and desorbs (the element that it takes: F; the atoms of that element that it already has: 2; its other ligands, which are O atoms: 0; the atoms of that element on the cell's terrace: 9)", "what_changes": "the metal and its face", "here": "Ti on Ti(0001)"}, {"series": "A metal's adatom takes a ligand from the terrace and desorbs (the metal and its face: Ti on Ti(0001); the element that it takes: F; its other ligands, which are O atoms: 0; the atoms of that element on the cell's terrace: 9)", "what_changes": "the atoms of that element that it already has", "here": 2}, {"series": "A metal's adatom takes a ligand from the terrace and desorbs (the metal and its face: Ti on Ti(0001); the element that it takes: F; the atoms of that element that it already has: 2; its other ligands, which are O atoms: 0)", "what_changes": "the atoms of that element on the cell's terrace", "here": 9}], "method": {"slab": "The slab was cut from the bulk crystal, with 4 atomic layers. The lowest 2 are held at the bulk's places. For this record DFT relaxed all but the 32 held atoms of the slab's 76 (Ti₆₅F₁₁), in a periodic cell of 11.71 by 11.71 Å at 120° (1.19 nm²) that is 22.5 Å high.", "dft": "Plane-wave PAW DFT, with a cutoff of 570 eV (around which the plane waves fade out), a 3×3 mesh of k-points centred on Γ, Gaussian smearing of 0.2 eV and a dipole correction. Each gas is one molecule in a box, at the same cutoff. Structures were converged on r²SCAN+rVV10's own forces, to 0.03 eV/Å unless a doubt says otherwise, by our optimiser, in which a learned potential only chooses the next point. Each energy is then a single point with a search for lower electronic states, magnetic ones included. That search keeps the metal's magnetic order.", "search": "Paths were searched with the potential PET-MAD (PET-MAD-S 1.6, learned from r²SCAN without spin), with D3(BJ) added. From 8 choices of reacting atoms it relaxed 388 poses with the bonds half made, tried to climb from 24 of them to saddles, and drove the bonds from 40 other starts, and found 58 paths, repeats included. The choices were of these sorts: with F pulled along the terrace; with F pulled off the terrace. 5 of the lowest paths were then tried in DFT. The record gives the lowest, preferring those without side reactions. Each saddle has a negative curvature in DFT, and was followed down on both sides. A lower path, or another reaction altogether, may exist. Beside those counts, a second search from 61 new starts, with another learned potential, offered DFT one further path. The path that is given came from it. The path leaves out a move of over 1 Å on the terrace. So a learned potential tried 257 hops, turns and uptakes, in search of a whole route, with any minima that the terrace's symmetry or an exchange of like atoms relates taken as one. DFT sized 1 route, by a few steps of relaxation at new minima, and across the proposed modes of new saddles.", "zero_point_terms": "They are harmonic, from the vibrations of 13 atoms at and around the reacting bonds, with all the others held.", "warnings": "The optimiser's points go through the program's interface for dynamics, which can warn of a trajectory's energy whenever the search jumps to an unrelated structure. A real change of electronic state at a given structure shows against its single point, and is then listed as a doubt."}, "known_errors": ["This sort of step hasn't been checked against measurements. In a related check of 14 measured bonds of H, O, Cl and I atoms to metals, r²SCAN+rVV10 overbound by a mean 12% (28% in the four with a halogen), where RPBE erred by 5%.", "In 25 such steps whose site and path were searched again, from other seeds and harder, the barrier moved by a mean 0.09 eV (16%). It fell by 0.1 to 0.2 eV in four, and rose by 0.1 to 0.5 eV in six. ", "Energies are electronic ones, extrapolated to no smearing, with no zero-point, thermal or entropy terms and no spin–orbit coupling. They hold for this slab and coverage, and the slab's size wasn't varied for this case.", "The adatom stands for one that a step edge, an ion or earlier etching has supplied, and the cost of making it isn't included. Real metals often etch through a thicker reacted layer, or as dimers and trimers, which weren't calculated."], "doubts": ["The leaving molecule has an open shell, for which semilocal DFT without spin–orbit coupling is less sure. That bears only on the energies to the gas.", "Some of these results are doubtful; see the notes after them."], "reacting_bonds": {"mechanism_searched": "The adatom binds one more F, which may also stay bound to the terrace. The path ends at the adsorbed TiF₃, if that has a minimum, and the desorption is then given only as an energy.", "bonds_to_form": ["Ti65–F69"], "bonds_free_to_break_or_stay": ["Ti57–F69", "Ti56–F69"]}, "outcome": "One saddle was found on the path. The step's largest rise is from the surface before the step to the products apart. The barrier counts from before a move of 2.1 Å to the path's start, whose own saddle wasn't located. At the path's end the new ligand is on 2 terrace atoms.", "values": [{"quantity": "barrier", "definition": "The energy of the saddle less that of the surface before the step. The path itself starts 0.19 eV above the latter, and no saddle between those two was converged.", "eV": {"r²SCAN+rVV10": 0.94, "rev-vdW-DF2": 0.84, "RPBE": 0.74}, "agreement": "The slab's 2 methods with dispersion span 0.10 eV, or 11% of r²SCAN+rVV10's value.", "zero_point_term_to_add_eV": {"r²SCAN+rVV10": -0.04}}, {"quantity": "reverse barrier", "definition": "The energy of the saddle less that of the path's end.", "eV": {"r²SCAN+rVV10": 0.23, "rev-vdW-DF2": 0.22, "RPBE": 0.18}, "agreement": "The slab's 2 methods with dispersion span 0.01 eV, or 4% of r²SCAN+rVV10's value.", "zero_point_term_to_add_eV": {"r²SCAN+rVV10": -0.01}}, {"quantity": "largest rise", "definition": "Each method's own largest rise from one state to a later one, between the reactants and the products, among the states that it calculated. In r²SCAN+rVV10 it's from the surface before the step to the products apart.", "eV": {"r²SCAN+rVV10": 4.33, "rev-vdW-DF2": 3.75, "RPBE": 2.32}, "agreement": "The slab's 2 methods with dispersion span 0.58 eV, or 13% of r²SCAN+rVV10's value.", "zero_point_term_to_add_eV": {"r²SCAN+rVV10": -0.05}}, {"quantity": "reaction energy", "definition": "The energy of the products apart less that of the surface before the step. It's negative where the step releases energy. The surface after is the lowest of 4 relaxed forms.", "eV": {"r²SCAN+rVV10": 4.33, "rev-vdW-DF2": 3.75, "RPBE": 2.32}, "agreement": "The slab's 2 methods with dispersion agree on the sign, and span 0.58 eV, or 13% of r²SCAN+rVV10's value. RPBE, without dispersion, has the same sign as r²SCAN+rVV10.", "zero_point_term_to_add_eV": {"r²SCAN+rVV10": -0.05}}, {"quantity": "reaction energy before anything leaves", "definition": "The energy of the path's end less that of the surface before the step. The path's end may not be the adsorbed product's lowest form.", "eV": {"r²SCAN+rVV10": 0.71, "rev-vdW-DF2": 0.62, "RPBE": 0.56}, "zero_point_term_to_add_eV": {"r²SCAN+rVV10": -0.02}}, {"quantity": "desorption energy of what leaves", "definition": "The energy of the products apart less that of the path's end. It includes the surface's relaxation afterwards, and no barrier to it was searched for. The path's end may not be the adsorbed product's lowest form.", "eV": {"r²SCAN+rVV10": 3.63, "rev-vdW-DF2": 3.13, "RPBE": 1.76}, "agreement": "The slab's 2 methods with dispersion agree on the sign, and span 0.50 eV, or 14% of r²SCAN+rVV10's value. RPBE, without dispersion, has the same sign as r²SCAN+rVV10.", "zero_point_term_to_add_eV": {"r²SCAN+rVV10": -0.02}}, {"quantity": "reaction energy to the lowest adsorbed product found", "definition": "The energy of the lowest adsorbed product found, less that of the surface before the step. It came from a later check, which compared the minima that DFT had already met with any new ones that a learned potential proposed and DFT relaxed. No path to it is given. In it the adatom is on 6 terrace atoms, and has F at 2.00 Å (on 2 terrace atoms), F at 2.03 Å (on 1 terrace atom) and F at 2.06 Å (on 2 terrace atoms).", "eV": {"r²SCAN+rVV10": 0.58, "rev-vdW-DF2": 0.45, "RPBE": 0.39}}, {"quantity": "desorption energy from the lowest adsorbed product found", "definition": "The energy of the products apart less that of this adsorbed product. No barrier to it was searched for.", "eV": {"r²SCAN+rVV10": 3.76, "rev-vdW-DF2": 3.29, "RPBE": 1.93}, "agreement": "The slab's 2 methods with dispersion agree on the sign, and span 0.47 eV, or 12% of r²SCAN+rVV10's value. RPBE, without dispersion, has the same sign as r²SCAN+rVV10."}], "rate_constants": {"about": "log₁₀ of rates in s⁻¹ over one saddle at one site, by harmonic transition-state theory. Each takes its method's energies, and r²SCAN+rVV10's quantum vibrations of the atoms that the zero-point terms cover, with those under 50 cm⁻¹ raised to that. The spread is that of the methods with dispersion. It isn't the whole error, since tunnelling, other paths, anharmonic motion and the other atoms' entropy are left out. None is given where a barrier is too low for the theory, or from a molecule that the method binds by under 3kT. They haven't been checked against measurements, and aren't rates of growth or etching.", "tables": [{"of": "From the surface before the step over the saddle. The products lie above this saddle, so the whole step can be far slower.", "rates": [{"celsius": 25, "log10_per_second": {"r²SCAN+rVV10": -2.3, "rev-vdW-DF2": -0.7, "RPBE": 1.1}, "spread_in_decades": 1.6}, {"celsius": 250, "log10_per_second": {"r²SCAN+rVV10": 4.4, "rev-vdW-DF2": 5.4, "RPBE": 6.4}, "spread_in_decades": 1.0}, {"celsius": 600, "log10_per_second": {"r²SCAN+rVV10": 8.0, "rev-vdW-DF2": 8.6, "RPBE": 9.2}, "spread_in_decades": 0.6}]}, {"of": "Backwards from the path's end over the saddle.", "rates": [{"celsius": 25, "log10_per_second": {"r²SCAN+rVV10": 9.0, "rev-vdW-DF2": 9.1, "RPBE": 9.9}, "spread_in_decades": 0.1}, {"celsius": 250, "log10_per_second": {"r²SCAN+rVV10": 10.6, "rev-vdW-DF2": 10.7, "RPBE": 11.1}, "spread_in_decades": 0.1}, {"celsius": 600, "log10_per_second": {"r²SCAN+rVV10": 11.5, "rev-vdW-DF2": 11.6, "RPBE": 11.8}, "spread_in_decades": 0.1}]}]}, "notes": ["In the surface after the step the other adsorbed F atoms are in the lowest arrangement that was relaxed for this record, so the energies to the gas include their rearranging.", "rev-vdW-DF2's values are less sure, since the program warned of the surface before the step, the path's end and the surface after the step (unconfirmed state).", "In rev-vdW-DF2 the atoms' moments differ much from r²SCAN+rVV10's in the surface before the step, the saddle, the path's end and the surface after the step.", "In RPBE the atoms' moments differ much from r²SCAN+rVV10's in the surface before the step, the saddle, the path's end and the surface after the step."], "states": {"about": "All of these are r²SCAN+rVV10's, unless a key names another method. An atom's number is its place in the cell, and a bonded neighbour is any atom within about 1.3 times the sum of the covalent radii, which at a saddle can be a mere contact. Energies count from the surface before the step, with any arriving gas far away. An imaginary wavenumber is from DFT's curvature along a direction that the optimiser's model gave, so its size is a lower limit. Bader's charges are left out where their basins were doubtful, and on a slab with covalent bonds between like atoms, where their signs can mislead. Löwdin's are on another scale, and are too positive by the electrons that their orbitals miss, as their mean shows. Atoms' moments are Hirshfeld's. Where a molecule has no bound empty level, its LUMO is a state of its box. A d band's centre is taken from 10 eV below the Fermi level to 5 eV above. The dipole is the whole cell's, and is positive where its positive end is on top.", "in_order": [{"state": "the surface before the step", "is": "a minimum", "energy_eV": 0.0, "lengths_Å": {"Ti65–F69": 4.24, "Ti57–F69": 2.1, "Ti56–F69": 2.08}, "bonded_neighbours_Å": {"Ti56": "F69 2.08, F75 2.12, F72 2.14, 9 Ti at 2.77 to 2.98", "Ti57": "F71 2.09, F69 2.10, 9 Ti at 2.76 to 3.01", "Ti65": "F67 1.99, F66 1.99, Ti54 2.29, Ti53 2.95, Ti49 2.95, Ti58 3.23, Ti50 3.24", "F69": "Ti56 2.08, Ti53 2.08, Ti57 2.10"}, "loewdin_charges_e": {"Ti56": 0.62, "Ti57": 0.47, "Ti65": 0.6, "F69": -0.5, "mean of all atoms": 0.14}, "moments_muB": {"cell": 19.41, "Ti56": -0.03, "Ti57": -0.12, "Ti65": 0.93, "F69": -0.01}, "work_function_eV": 3.84, "d_band_centres_from_the_fermi_level_eV": {"Ti56": 0.92, "Ti57": 0.97, "Ti65": 0.98}, "cell's_moment_by_method_muB": {"r²SCAN+rVV10": 19.4, "rev-vdW-DF2": 9.8, "RPBE": 16.3}, "dipole_e_Å": 0.18}, {"state": "the path's start", "is": "a minimum", "energy_eV": 0.19, "lengths_Å": {"Ti65–F69": 4.37, "Ti57–F69": 2.09, "Ti56–F69": 2.13}, "other_bonds_since_the_reactants": "Ti59–F67 formed, and Ti53–F67 parted"}, {"state": "the saddle", "is": "a saddle", "energy_eV": 0.94, "lengths_Å": {"Ti65–F69": 2.89, "Ti57–F69": 2.82, "Ti56–F69": 3.84}, "angles_deg": {"Ti57–F69–Ti65": 143, "Ti56–F69–Ti65": 132}, "imaginary_wavenumber_per_cm": 106, "bonded_neighbours_Å": {"Ti56": "F75 2.09, F72 2.10, 9 Ti at 2.76 to 3.15", "Ti57": "F71 2.09, 9 Ti at 2.77 to 3.06", "Ti65": "F66 2.01, F67 2.03, Ti54 2.28, Ti50 3.12, Ti55 3.13, Ti59 3.15, Ti49 3.17, Ti58 3.17, Ti53 3.22", "F69": "Ti53 1.96, Ti58 2.15"}, "loewdin_charges_e": {"Ti56": 0.48, "Ti57": 0.37, "Ti65": 0.62, "F69": -0.53, "mean of all atoms": 0.14}, "moments_muB": {"cell": 18.5, "Ti56": -0.34, "Ti57": -0.53, "Ti65": 0.95, "F69": -0.02}, "work_function_eV": 3.9, "dipole_e_Å": 0.14, "other_bonds_since_the_reactants": "Ti58–F69 and Ti59–F67 formed, and Ti53–F67 parted"}, {"state": "the path's end", "is": "a minimum", "energy_eV": 0.71, "lengths_Å": {"Ti65–F69": 2.09, "Ti57–F69": 3.36, "Ti56–F69": 4.25}, "bonded_neighbours_Å": {"Ti56": "F75 2.10, F72 2.11, 9 Ti at 2.77 to 3.07", "Ti57": "F71 2.09, 9 Ti at 2.73 to 3.06", "Ti65": "F66 2.01, F69 2.09, F67 2.15, Ti54 2.32, Ti53 2.99, Ti58 3.06, Ti49 3.06, Ti59 3.25, Ti50 3.26", "F69": "Ti53 2.07, Ti65 2.09, Ti58 2.18"}, "loewdin_charges_e": {"Ti56": 0.48, "Ti57": 0.34, "Ti65": 0.72, "F69": -0.51, "mean of all atoms": 0.14}, "moments_muB": {"cell": 18.35, "Ti56": -0.32, "Ti57": -0.66, "Ti65": 0.96, "F69": -0.01}, "work_function_eV": 3.89, "dipole_e_Å": 0.15, "other_bonds_since_the_reactants": "Ti58–F69 and Ti59–F67 formed, and Ti53–F67 parted"}, {"state": "the surface after the step", "is": "a minimum", "bonded_neighbours_Å": {"Ti56": "F76 2.11, F71 2.11, 9 Ti at 2.80 to 2.98", "Ti57": "F76 2.05, 9 Ti at 2.73 to 2.98"}, "loewdin_charges_e": {"Ti56": 0.46, "Ti57": 0.33, "mean of all atoms": 0.15}, "moments_muB": {"cell": 19.59, "Ti56": -0.06, "Ti57": 0.28}, "work_function_eV": 3.97, "cell's_moment_by_method_muB": {"r²SCAN+rVV10": 19.6, "rev-vdW-DF2": 10.2, "RPBE": 16.0}, "dipole_e_Å": 0.08}, {"state": "the leaving gas", "is": "a molecule of TiF₃", "lengths_Å": {"Ti65–F69": 1.77}, "bonded_neighbours_Å": {"Ti65": "F69 1.77, F66 1.77, F67 1.77", "F69": "Ti65 1.77"}, "bader_charges_e": {"Ti65": 1.99, "F69": -0.66}, "loewdin_charges_e": {"Ti65": 1.46, "F69": -0.46, "mean of all atoms": 0.02}, "moments_muB": {"molecule": 1.0, "Ti65": 0.99}, "homo_lumo_gap_eV": {"r²SCAN+rVV10": 2.22}}]}, "structures": {"about": "Positions in Å of the reacting groups and the atoms that hold them, with the vacuum along +z. The minima and saddles are r²SCAN+rVV10's. The slab is periodic in its plane, so two bonded atoms may be printed a cell apart.", "the path's start": "Ti49 1.51 0.90 13.11; Ti50 0.07 3.40 13.11; Ti53 4.30 0.90 12.94; Ti54 2.96 3.39 12.28; Ti55 1.47 5.81 12.95; Ti56 5.86 -1.68 13.01; Ti57 7.28 0.87 12.92; Ti58 5.75 3.48 13.17; Ti59 4.43 5.78 13.15; Ti65 2.92 3.37 14.56; F66 1.16 2.36 14.68; F67 4.65 4.35 14.87; F69 5.80 0.10 14.17", "the saddle": "Ti49 1.49 0.91 13.10; Ti50 0.05 3.40 13.08; Ti53 4.25 0.98 12.97; Ti54 2.92 3.38 12.24; Ti55 1.51 5.78 12.95; Ti56 5.89 -1.72 13.01; Ti57 7.31 0.87 12.92; Ti58 5.73 3.37 13.27; Ti59 4.45 5.75 13.17; Ti65 2.82 3.41 14.52; F66 1.11 2.37 14.67; F67 4.56 4.40 14.87; F69 5.16 1.73 14.54", "the path's end": "Ti49 1.51 0.90 13.11; Ti50 0.07 3.40 13.09; Ti53 4.27 0.94 13.01; Ti54 2.89 3.40 12.23; Ti55 1.47 5.81 12.91; Ti56 5.87 -1.68 13.01; Ti57 7.33 0.84 12.87; Ti58 5.75 3.38 13.22; Ti59 4.42 5.76 13.17; Ti65 2.99 3.17 14.53; F66 1.15 2.38 14.69; F67 4.64 4.52 14.81; F69 4.77 2.07 14.66"}, "notes_on_the_results": {"doubts": ["This slab's lowest state is magnetic in r²SCAN+rVV10, and more weakly so in RPBE, which wasn't checked against a measurement.", "The program warned of the electronic state or energy of the surface after the step (unconfirmed state)."]}, "run_times": ["search for an adatom's site with the learned potential PET-MAD and D3(BJ), 2 runs (76 atoms): 288 to 340 s each on 16 vCPUs (AMD EPYC).", "r²SCAN+rVV10 relaxation, with the learned potential PET-MAD choosing the steps, 13 runs (72 to 76 atoms): 547 to 5,216 s each on 32 vCPUs (AMD EPYC, AMD EPYC 9755, Intel Xeon).", "r²SCAN+rVV10 single point, with a search for lower electronic states, 15 runs (72 to 76 atoms): 382 to 2,555 s each on 32 vCPUs (AMD EPYC, AMD EPYC 9755, Intel Xeon).", "r²SCAN+rVV10 relaxations of a molecule in the DFT code, from several shapes and spins (4 atoms): 275 s on 8 vCPUs (AMD EPYC).", "starts for a second search with the learned potential PET-MAD and D3(BJ), 2 runs (76 atoms): 259 to 274 s each on 8 vCPUs (AMD EPYC).", "searches for saddles and their ends with a learned potential, and not DFT, 7 runs (76 atoms): 13 to 70 s each on one shared H100.", "single points on a second search's paths with the learned potential PET-MAD and D3(BJ), 2 runs (76 atoms): 43 to 48 s each on 4 vCPUs (Intel Xeon).", "search for the step's paths with the learned potential PET-MAD and D3(BJ), 2 runs (76 atoms): 996 to 1,881 s each on 16 vCPUs (AMD EPYC).", "r²SCAN+rVV10 search for saddles and their ends in the DFT code, with the learned potential PET-MAD choosing the steps (76 atoms): 11,535 s on 32 vCPUs (Intel Xeon).", "relaxations with the learned potential PET-MAD and D3(BJ) (72 atoms): 278 s on 8 vCPUs (AMD EPYC).", "r²SCAN+rVV10 relaxation of a molecule in the DFT code, with the learned potential PET-MAD choosing the steps, 2 runs (4 atoms): 90 to 100 s each on 8 vCPUs (Intel Xeon).", "r²SCAN+rVV10 single point of a molecule in the DFT code, with a search for lower electronic states, 2 runs (4 atoms): 57 to 94 s each on 8 vCPUs (Intel Xeon).", "rev-vdW-DF2 single point of a molecule in the DFT code, with a search for lower electronic states (4 atoms): 32 s on 8 vCPUs (AMD EPYC).", "RPBE single point of a molecule in the DFT code, with a search for lower electronic states (4 atoms): 21 s on 8 vCPUs (AMD EPYC).", "rev-vdW-DF2 single point, with a search for lower electronic states, 2 runs (76 atoms): 1,171 to 2,867 s each on 32 vCPUs (AMD EPYC 9755, Intel Xeon).", "RPBE single point, with a search for lower electronic states, 2 runs (76 atoms): 249 to 403 s each on 32 vCPUs (AMD EPYC, Intel Xeon 6975P-C).", "rev-vdW-DF2 single points on 3 structures in the DFT code, with a search for lower electronic states (76 atoms): 3,840 s on 32 vCPUs (AMD EPYC 9755).", "RPBE single points on 3 structures in the DFT code, with a search for lower electronic states (76 atoms): 1,440 s on 32 vCPUs (AMD EPYC 9755).", "r²SCAN+rVV10 force constants by finite differences in the DFT code, 4 runs (72 to 76 atoms): 5,663 to 6,979 s each on 32 vCPUs (AMD EPYC 9755, Intel Xeon).", "r²SCAN+rVV10 force constants by finite differences in the DFT code (4 atoms): 209 s on 8 vCPUs (AMD EPYC).", "relaxations with a learned potential, and not DFT (76 atoms): 1 s on one shared H100.", "r²SCAN+rVV10 rough relaxation of a proposed saddle across its mode in the DFT code, with the learned potential PET-MAD choosing the steps, 2 runs (76 atoms): 644 to 898 s each on 32 vCPUs (AMD EPYC 9755, Intel Xeon).", "r²SCAN+rVV10 rough relaxation of a proposed minimum in the DFT code, with the learned potential PET-MAD choosing the steps (76 atoms): 852 s on 32 vCPUs (Intel Xeon 6975P-C)."]}